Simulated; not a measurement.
{"formula": "C19H11NO3", "space_group": "P-1", "property": "effective masses", "method": {"name": "r²SCAN+rVV10 without spin–orbit coupling or phonons, as the bare bands' conductivity masses, averaged over each edge's carriers at 300 K", "program": "The DFT code and BoltzTraP2 26.3.1"}, "notes": ["A carrier's mass is the harmonic mean over directions.", "The distance to the next band is the least at one k-point, among the states within 0.1 eV of the edge.", "A density-of-states mass gives the effective density of states at 300 K, and can lie under the conductivity mass where a band isn't parabolic.", "Values are capped at 50 mₑ. A heavier mass is only rough, and the interpolation's noise can make it far too light.", "Coordinates of k are in the reciprocal axes of the conventional cell.", "The remaining notes are on the crystal's structure and ground state.", "In a crystal of molecules, the gap in r²SCAN+rVV10 was typically 35 to 45% narrower than by G₀W₀ in our tests."], "caution": "Some of these results are doubtful; see the notes after them.", "structure": {"cell": {"a": 7.094, "b": 9.607, "c": 10.305, "alpha": 70.12, "beta": 83.72, "gamma": 77.84}, "sites": [["C", "2i", 0.0638, 0.4459, 0.2974], ["C", "2i", 0.1271, 0.4692, 0.1604], ["C", "2i", 0.1581, 0.1008, 0.0782], ["C", "2i", 0.1697, 0.9626, 0.3269], ["C", "2i", 0.1766, 0.3442, 0.405], ["C", "2i", 0.1965, 0.106, 0.944], ["C", "2i", 0.2118, 0.9653, 0.1892], ["C", "2i", 0.2167, 0.832, 0.4354], ["C", "2i", 0.2897, 0.9735, 0.9179], ["C", "2i", 0.3044, 0.3867, 0.1349], ["C", "2i", 0.3058, 0.6976, 0.4102], ["C", "2i", 0.3069, 0.8285, 0.1641], ["C", "2i", 0.3344, 0.9514, 0.7845], ["C", "2i", 0.3442, 0.8386, 0.0239], ["C", "2i", 0.3502, 0.6952, 0.2777], ["C", "2i", 0.3571, 0.2649, 0.3789], ["C", "2i", 0.3933, 0.3732, 0.0027], ["C", "2i", 0.3972, 0.779, 0.8168], ["C", "2i", 0.4178, 0.2872, 0.2424], ["H", "2i", 0.0396, 0.5476, 0.0768], ["H", "2i", 0.0756, 0.4933, 0.6796], ["H", "2i", 0.0801, 0.1982, 0.1041], ["H", "2i", 0.0987, 0.0662, 0.3452], ["H", "2i", 0.1228, 0.3241, 0.5112], ["H", "2i", 0.156, 0.208, 0.8579], ["H", "2i", 0.186, 0.8317, 0.5409], ["H", "2i", 0.257, 0.6244, 0.8189], ["H", "2i", 0.3401, 0.5946, 0.4967], ["H", "2i", 0.4193, 0.5919, 0.2589], ["H", "2i", 0.4418, 0.1851, 0.463], ["O", "2i", 0.2344, 0.7352, 0.7878], ["O", "2i", 0.3126, 0.042, 0.6696], ["O", "2i", 0.3242, 0.4304, 0.8882], ["N", "2i", 0.4308, 0.7241, 0.9677]], "relaxed_in": "r²SCAN+rVV10", "starting_structure": "a measured one from the Crystallography Open Database"}, "values": {"electron_mass_mₑ": 4.7, "electron_masses_by_direction_mₑ": {"at 11° from [10−1]": 2.8, "at 20° from the normal to the ac plane": 6.5, "at 26° from [110]": 8.5}, "electron_density_of_states_mass_mₑ": 5.3, "effective_density_of_conduction_states_at_300_K_per_cm3": 3.1e+20, "conduction_bottom_at": "zone-boundary point k = (0.5, 0.5, 0.5)", "distance_to_the_next_conduction_band_eV": 0.01, "hole_mass_mₑ": 11, "hole_masses_by_direction_mₑ": {"along a": 4.0, "at 6° from the normal to the ab plane": "over 50", "at 13° from b": "over 50"}, "hole_density_of_states_mass_mₑ": 9.4, "effective_density_of_valence_states_at_300_K_per_cm3": 7.2e+20, "valence_top_at": "near k = (−0.03, 0.23, 0.27)", "distance_to_the_next_valence_band_eV": 0.22}, "ground_state": {"method": "r²SCAN+rVV10", "program": "dft", "energy_above_hull_meV_per_atom": 221, "magnetic_order": "none"}, "notes_on_the_results": {"notes": ["Holes, whose edge lies at a point near k = (−0.03, 0.23, 0.27): 3.99 mₑ along a, 56 at 6° from the normal to the ab plane and 140 at 13° from b, with a harmonic mean of 10.9. Their density-of-states mass, with all bands and valleys, is 9.35 mₑ. At the edge's own wavevector, the next band lies 0.42 eV lower. Among the states within 0.1 eV of the edge, that vertical distance falls to about 0.22 eV.", "HSE06 puts the valence top at zone-boundary point k = (0, 0.5, 0.5), so the holes' masses may differ from these.", "The remaining notes are on the crystal's structure and ground state.", "Its volume ends 6% smaller than in the measured structure from which it began. The calculation leaves out thermal and zero-point expansion."], "on_the_method": {"known_error": "We have no test on crystals of molecules or on bands as narrow as its electrons' and holes', whose masses depend strongly on the functional, and whose real carriers often hop as small polarons."}}, "run_times": {"this_property": ["r²SCAN+rVV10 single point with band energies, 6 runs (68 atoms, 18 k-points): from 15 s (bands at 1 k-point) to 1.9 min (bands at 320 k-points) on 16 vCPUs, summing to 6.2 min.", "BoltzTraP2, band interpolation and Boltzmann transport (68 atoms, 6 bands, 466 irreducible k-points): 5 s on 4 vCPUs (AMD EPYC).", "Together these used 1.7 vCPU-hours."]}}